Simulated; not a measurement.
{"formula": "Ca3Al2Sn3", "space_group": "Pnma", "property": "electric field gradients and quadrupole couplings", "method": {"name": "r²SCAN", "program": "dft", "known_error": "In our tests on 74 crystals, 83 quadrupole couplings of various elements lay typically 10% from the measured ones, and within 25% four times in five, though small ones can be far off."}, "notes": ["The gradients are for atoms at rest. Vzz is the tensor's principal value of largest size. A coupling is the size of eQVzz/h, for the isotope's tabulated quadrupole moment Q (Stone, IAEA, INDC(NDS)-0833, 2021). A site's number counts its element's sites in the structure's order.", "Spin–orbit coupling is left out, which can move the gradients at and beside Sn. In our tests it moved some heavy elements' by next to nothing, and Bi's in Bi₂Se₃ by over half."], "caution": "Some of these results are doubtful; see the notes after them.", "values": {"sites": {"Ca1": {"Vzz_1e21_V_per_m2": 0.42, "asymmetry": 0.14, "isotope": "43Ca", "quadrupole_coupling_size_MHz": 0.418, "highest_NQR_line_MHz": 0.089}, "Ca2": {"Vzz_1e21_V_per_m2": -0.98, "asymmetry": 0.65, "isotope": "43Ca", "quadrupole_coupling_size_MHz": 0.97, "highest_NQR_line_MHz": 0.198}, "Ca3": {"Vzz_1e21_V_per_m2": 2.13, "asymmetry": 0.08, "isotope": "43Ca", "quadrupole_coupling_size_MHz": 2.1, "highest_NQR_line_MHz": 0.45}, "Al1": {"Vzz_1e21_V_per_m2": -0.39, "asymmetry": 0.41, "Vzz_axis": "towards a neighbouring Sn", "isotope": "27Al", "quadrupole_coupling_size_MHz": 1.39, "highest_NQR_line_MHz": 0.405}, "Al2": {"Vzz_1e21_V_per_m2": 1.43, "asymmetry": 0.85, "Vzz_axis": "towards a neighbouring Sn", "isotope": "27Al", "quadrupole_coupling_size_MHz": 5.08, "highest_NQR_line_MHz": 1.38}, "Sn1": {"Vzz_1e21_V_per_m2": -13.0, "asymmetry": 0.03}, "Sn2": {"Vzz_1e21_V_per_m2": -11.9, "asymmetry": 0.33}, "Sn3": {"Vzz_1e21_V_per_m2": -15.9, "asymmetry": 0.58}}}, "structure": {"cell": {"a": 11.992, "b": 4.614, "c": 15.549}, "sites": [["Ca", "4c", 0.1068, 0.25, 0.0665], ["Ca", "4c", 0.3742, 0.25, 0.2044], ["Ca", "4c", 0.3958, 0.25, 0.9355], ["Al", "4c", 0.3173, 0.25, 0.4132], ["Al", "4c", 0.3498, 0.25, 0.7032], ["Sn", "4c", 0.071, 0.25, 0.8591], ["Sn", "4c", 0.1376, 0.25, 0.2976], ["Sn", "4c", 0.1917, 0.25, 0.5652]], "relaxed_in": "r²SCAN", "starting_structure": "a guess, made by putting other elements into another crystal's structure, and relaxing or resizing it with learned potentials"}, "ground_state": {"method": "r²SCAN", "program": "dft", "energy_above_hull_meV_per_atom": 0, "magnetic_order": "none"}, "notes_on_the_results": {"notes": ["By Löwdin's projections, Al1's p orbital along the axis of Vzz holds 0.75 electrons, and the two across it 0.74 each on average; Al2's p orbital along the axis of Vzz holds 0.66 electrons, and the two across it 0.73 each on average. These counts move charge from anions to cations, so they compare only between sites with like neighbours, and to about 0.03 electron. In our tests an imbalance of under 0.2 electron followed the gradient poorly.", "At Ca1, Ca2, Ca3, Sn1, Sn2 and Sn3, a coarser mesh of k-points may change the gradient by up to a quarter, or by 0.04 × 10²¹ V/m² where it is small.", "Where the asymmetry is near 1, Vzz's sign and axis say little."]}, "run_times": {"this_property": ["r²SCAN single point with electric field gradients, 2 runs (32 atoms): 18 s (72 k-points) and 29 s (144 k-points) on 16 vCPUs (AMD EPYC).", "r²SCAN single point (32 atoms, 126 k-points): 36 s on 16 vCPUs (AMD EPYC).", "Together these used 22 vCPU-minutes."]}}